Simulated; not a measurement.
{"formula": "Li3AuO3", "space_group": "P4_2/mnm", "property": "Seebeck coefficient against doping and temperature", "of": {"carriers": "holes"}, "method": {"name": "Boltzmann equation at a constant relaxation time, on r²SCAN's bands with spin–orbit coupling", "program": "The DFT code and BoltzTraP2 26.3.1", "known_error": "In our only tests with gaps over 1 eV in r²SCAN, on three oxides and TiCoSb, whose gaps reach 2.2 eV, it fell short of all 14 measured coefficients, typically by a third. Our checks add no k-points between the lines that a note describes, so a value can occasionally be off by several times what they show, above all where many bands cross near an edge, as in a supercell."}, "notes": ["Each mass is that of one parabolic band with as many holes and the same conductivity or Seebeck coefficient.", "The values without an axis are for grains of all orientations side by side.", "While one sign of carrier conducts, the coefficient depends on how the relaxation time changes with energy, and not on its length. The second set of values has scattering in proportion to the density of states, which in doped crystals missed measurements by more, nearly always falling short, and sometimes had the wrong sign.", "Doping only moves the Fermi level in the static crystal's bands, which is crude at 10²¹ per cm³. Phonon drag and polarons are left out, and whether the crystal can be so doped or so heated isn't calculated.", "The remaining notes are on the crystal's structure and ground state.", "In our tests on compounds of Rh, Ir, Pd, Pt or Au with oxygen or a halogen, the gap in r²SCAN was typically 30 to 50% narrower than HSE06's, which may itself be too wide."], "caution": "Some of these results are doubtful; see the notes after them.", "structure": {"cell": {"a": 9.11, "c": 3.56}, "sites": [["Li", "4f", 0.1674, 0.1674, 0], ["Li", "8i", 0.1411, 0.5917, 0], ["Au", "4f", 0.3819, 0.3819, 0], ["O", "4g", 0.3931, 0.6069, 0], ["O", "8i", 0.1636, 0.381, 0]], "relaxed_in": "r²SCAN", "starting_structure": "a measured one from the Crystallography Open Database"}, "values": {"net_doping_per_cm3": [1e+18, 1e+19, 1e+20, 1e+21], "seebeck_coefficient_microvolt_per_K": {"300 K": [665, 466, 271, 95], "600 K": [760, 562, 364, 174], "900 K": [814, 616, 418, 223]}, "seebeck_coefficient_with_scattering_by_density_of_states_microvolt_per_K": {"300 K": [617, 419, 222, 33], "600 K": [707, 509, 310, 115], "900 K": [763, 565, 367, 171]}, "seebeck_coefficient_by_axis_microvolt_per_K": {"a": {"300 K": [664, 466, 270, 95], "600 K": [758, 560, 362, 172], "900 K": [811, 613, 415, 220]}, "c": {"300 K": [682, 484, 286, 99], "600 K": [785, 586, 389, 202], "900 K": [851, 653, 455, 263]}}, "conductivity_over_relaxation_time_1e18_per_ohm_m_s": {"300 K": [0.0073, 0.073, 0.7, 4.7], "600 K": [0.0032, 0.032, 0.31, 2.5], "900 K": [0.0019, 0.018, 0.18, 1.6]}, "conductivity_over_relaxation_time_by_axis_1e18_per_ohm_m_s": {"a": {"300 K": [0.01, 0.1, 0.99, 6.6], "600 K": [0.0044, 0.044, 0.43, 3.5], "900 K": [0.0026, 0.026, 0.25, 2.3]}, "c": {"300 K": [0.0012, 0.012, 0.12, 0.87], "600 K": [0.00059, 0.0059, 0.058, 0.49], "900 K": [0.0004, 0.004, 0.04, 0.37]}}, "fermi_level_below_the_valence_band_top_eV": {"300 K": [-0.15, -0.09, -0.03, 0.05], "600 K": [-0.37, -0.25, -0.13, 0.0], "900 K": [-0.61, -0.44, -0.26, -0.07]}, "conductivity_mass_in_electron_masses": {"300 K": [3.8, 3.9, 4.0, 6.0], "600 K": [8.9, 8.9, 9.1, 11], "900 K": [15, 15, 15, 17]}, "seebeck_mass_in_electron_masses": {"300 K": [3.8, 3.8, 3.7, 3.4], "600 K": [3.9, 3.9, 3.9, 3.8], "900 K": [4.0, 4.0, 4.0, 3.9]}, "highest_power_factor_over_relaxation_time_1e10_W_per_m_K2_s": {"300 K": 6.3, "600 K": 7.7, "900 K": 8.1}, "doping_at_that_power_factor_per_cm3": {"300 K": 3e+20, "600 K": 8e+20, "900 K": 1e+21}, "seebeck_coefficient_at_that_power_factor_microvolt_per_K": {"300 K": 180, "600 K": 192, "900 K": 223}, "gap_of_these_bands_eV": 2.35}, "ground_state": {"method": "r²SCAN", "program": "dft", "energy_above_hull_meV_per_atom": 0, "magnetic_order": "none"}, "notes_on_the_results": {"notes": ["The bands have a gap of 2.35 eV, against a gap of 2.33 eV without spin–orbit coupling.", "Within 0.3 eV of their top, the valence bands have maxima at Γ (one valley), at X (2 valleys, 0.13 eV lower) and at Z (one valley, shared by 2 bands, 0.19 eV lower). Valleys with a barrier of under 15 meV between them count as one. Where two bands cross, the interpolation can make the crossing look like a valley.", "The sums count the calculated bands' states within 1.2 eV of the band edges, with BoltzTraP2's limit on the Fermi function's argument (fd._FD_XMAX) set to 60. For the second set, our script finds the mean squared velocity at each energy in bins of 0.005 meV, on up to eight randomly shifted k-meshes.", "BoltzTraP2 interpolated the bands from 198 k-points that symmetry leaves distinct, and misses further points near the edges by about 1 meV. The crystal's lattice planes lie up to 9.1 Å apart, so each k-point near a band edge was put on a line of 12 across the zone, at right angles to those planes. As a check, the sums were repeated with lines of half as many, with other random shifts. That changes the given tables of Seebeck coefficients and conductivities by 4% or less, with a coefficient's size taken as at least 86 μV/K and at most 500.", "The highest power factor is sought among the dopings of 10¹⁷ to 10²¹ per cm³ that give the coefficient the carriers' own sign, and leave the Fermi level within 0.5 eV of the gap. At 900 K it is still rising at one of those limits."]}, "run_times": {"this_property": ["r²SCAN+SOC single point with band energies, 2 runs (28 atoms, 32 k-points): 20 s (bands at 72 k-points) and 45 s (bands at 24 k-points) on 16 vCPUs.", "r²SCAN+SOC single point with band energies (28 atoms, 32 k-points, bands at 148 k-points): 62 s on 16 vCPUs (Intel Xeon).", "BoltzTraP2, band interpolation and Boltzmann transport, 2 runs (28 atoms, 18 bands): 15 s (198 irreducible k-points) and 22 s (94 irreducible k-points) on 4 vCPUs (AMD EPYC).", "BoltzTraP2, band interpolation and search for valleys (28 atoms, 18 bands, 56 irreducible k-points): 3 s on 4 vCPUs (AMD EPYC).", "Together these used 37 vCPU-minutes."]}}